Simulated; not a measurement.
{"formula": "Ti3Rh4Au", "space_group": "R-3m", "property": "Mössbauer parameters", "of": {"nucleus": "197Au"}, "method": {"name": "r²SCAN", "program": "dft", "known_error": "Those of linear gold(I) were 11 to 38% too small, and those of square-planar gold(III) up to 1.9 mm/s off, most of all where the measured one is near zero."}, "notes": ["Spin–orbit coupling is left out, which can move the gradients at and beside Au. In our tests it moved some heavy elements' by next to nothing, and Bi's in Bi₂Se₃ by over half.", "The line was fitted to shifts from −1.47 to +2.45 mm/s, so one outside that range may be further off."], "values": {"sites": {"Au": {"isomer_shift_mm_per_s": null, "quadrupole_splitting_mm_per_s": 0.06, "Vzz_1e21_V_per_m2": 0.59, "asymmetry": 0, "Vzz_axis": "along c (towards a neighbouring Rh)"}}}, "structure": {"cell": {"a": 4.367, "c": 21.577}, "sites": [["Ti", "3a", 0, 0, 0], ["Ti", "6c", 0, 0, 0.2424], ["Rh", "6c", 0, 0, 0.1129], ["Rh", "6c", 0, 0, 0.3682], ["Au", "3b", 0, 0, 0.5]], "relaxed_in": "r²SCAN", "starting_structure": "a guess, made by putting other elements into another crystal's structure, and relaxing or resizing it with learned potentials"}, "ground_state": {"method": "r²SCAN", "program": "dft", "energy_above_hull_meV_per_atom": 21, "magnetic_order": "none"}, "notes_on_the_results": {"notes": ["The parameters are for atoms at rest. Velocities are for the γ ray of 77.3 keV. The splitting has the sign of eQVzz, for the ground level's tabulated quadrupole moment Q of +547 mb (Stone, IAEA, INDC(NDS)-0833, 2021).", "At Au the isomer shift comes out as +2.82 mm/s.", "By Löwdin's projections in the DFT code, Au's d orbitals hold 9.62 electrons, and dxy + dx²−y² − (dxz + dyz)/2 − dz² is −0.02, with z along the axis of Vzz. These counts move charge from anions to cations, so they compare only between sites with like neighbours, and to about 0.03 electron. A positive imbalance makes Vzz more positive, but uneven p orbitals, which aren't counted, often outweigh it.", "The isomer shift is against a source in Pt, from the density at the nucleus by a straight line that is fitted to the measured shifts of 12 sites. It misses those by nearly a fifth of their range, so the shift isn't given as a value."]}, "run_times": {"this_property": ["r²SCAN single point with electric field gradients (8 atoms, 4,000 k-points): 2.0 min on 4 vCPUs (Intel Xeon).", "r²SCAN single point with electric field gradients on a coarser k-mesh as a check (8 atoms, 1,728 k-points): 29 s on 4 vCPUs (Intel Xeon).", "r²SCAN single point (8 atoms, 864 k-points): 27 s on 4 vCPUs (AMD EPYC).", "Together these used 12 vCPU-minutes."]}}